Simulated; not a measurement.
{"formula": "CuPaSn2S5", "space_group": "Cmc2_1", "property": "band gap", "method": {"name": "HSE06, without phonons or spin–orbit coupling, but for the values that name the coupling", "program": "dft", "known_error": "In our three tests on gaps that end in an empty f level, HSE06 without spin–orbit coupling lay 0 to 1.1 eV above the measured optical gap."}, "notes": ["HSE06's band edges were sought on its k-mesh, at points where the ground state's bands lie at or near their edges, and where its own levels pointed to a narrower gap. So a place that symmetry doesn't fix is usually taken from those bands, and is only rough.", "The change that spin–orbit coupling makes to the gap is from HSE06 made self-consistent with it.", "Coordinates of k are in the reciprocal axes of the conventional cell.", "The remaining notes are on the crystal's structure and ground state.", "Few compounds of Pa have been made, so a missing competing phase is likelier than usual."], "structure": {"cell": {"a": 3.973, "b": 17.651, "c": 12.042}, "sites": [["Cu", "4a", 0, 0.0703, 0], ["Pa", "4a", 0, 0.2961, 0.4274], ["Sn", "4a", 0, 0.3821, 0.8012], ["Sn", "4a", 0, 0.4131, 0.1702], ["S", "4a", 0, 0.0081, 0.1667], ["S", "4a", 0, 0.1446, 0.4452], ["S", "4a", 0, 0.1931, 0.0693], ["S", "4a", 0, 0.2254, 0.7826], ["S", "4a", 0, 0.4449, 0.401]], "relaxed_in": "r²SCAN+rVV10", "starting_structure": "a calculated one from the Alexandria database"}, "values": {"band_gap_eV": 1.19, "gap_type": "indirect", "valence_top_at": "Γ", "conduction_bottom_at": "near k = (0.4, 1, 0)", "least_direct_gap_eV": 1.3, "least_direct_gap_at": "Γ", "band_gap_with_spin_orbit_eV": 1.08, "least_direct_gap_with_spin_orbit_eV": 1.25}, "ground_state": {"method": "r²SCAN+rVV10", "program": "dft", "energy_above_hull_meV_per_atom": 29, "band_gap_eV": 0.56, "band_gap_with_spin_orbit_eV": 0.4, "magnetic_order": "none"}, "notes_on_the_results": {"notes": ["The coupling changes the ground state's gap by at most a third, and on average narrows its direct gaps by under a third of the least one, so the bands are taken not to be inverted by it."]}, "run_times": {"this_property": ["HSE06 single point with band energies (18 atoms, 60 k-points, bands at 4 k-points): 4.9 min on 32 vCPUs (Intel Xeon).", "HSE06 single point with band energies, 2 runs (18 atoms): 2.2 min (10 k-points, bands at 5 k-points) and 2.6 min (24 k-points, bands at 4 k-points) on 16 vCPUs (AMD EPYC).", "HSE06+SOC single point with band energies (18 atoms, 24 k-points, bands at 1 k-point): 59 min on 16 vCPUs (Intel Xeon).", "Together these used 19 vCPU-hours."]}}